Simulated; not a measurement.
{"formula": "Nb12PdAl3", "space_group": "Pmmm", "property": "electric field gradients and quadrupole couplings", "method": {"name": "r²SCAN", "program": "our DFT code", "known_error": "In our tests on 74 crystals, 83 quadrupole couplings of various elements lay typically 10% from the measured ones, and within 25% four times in five, though small ones can be far off."}, "notes": ["The gradients are for atoms at rest. Vzz is the tensor's principal value of largest size. A coupling is the size of eQVzz/h, for the isotope's tabulated quadrupole moment Q (Stone, IAEA, INDC(NDS)-0833, 2021). A site's number counts its element's sites in the structure's order.", "The gradient at Pd is what is left of large parts that cancel. In our repeats of gradients over 0.3 × 10²¹ V/m² that passed our other checks, our DFT code's and VASP's sizes differed by over a quarter at 3 of 36 sites of Pd and 12 of 55 of Pt."], "caution": "Some of these results are doubtful; see the notes after them.", "values": {"sites": {"Nb1": {"Vzz_1e21_V_per_m2": 6.55, "asymmetry": 0.55, "isotope": "93Nb", "quadrupole_coupling_size_MHz": 50.7, "highest_NQR_line_MHz": 8.24}, "Nb2": {"Vzz_1e21_V_per_m2": 15.1, "asymmetry": 0.22, "isotope": "93Nb", "quadrupole_coupling_size_MHz": 117, "highest_NQR_line_MHz": 19.4}, "Nb3": {"Vzz_1e21_V_per_m2": 13.4, "asymmetry": 0.02, "isotope": "93Nb", "quadrupole_coupling_size_MHz": 103, "highest_NQR_line_MHz": 17.2}, "Nb4": {"Vzz_1e21_V_per_m2": 9.61, "asymmetry": 0.07, "isotope": "93Nb", "quadrupole_coupling_size_MHz": 74.4, "highest_NQR_line_MHz": 12.4}, "Nb5": {"Vzz_1e21_V_per_m2": 12.9, "asymmetry": 0.01, "isotope": "93Nb", "quadrupole_coupling_size_MHz": 99.5, "highest_NQR_line_MHz": 16.6}, "Pd": {"Vzz_1e21_V_per_m2": 1.23, "asymmetry": 0.48, "isotope": "105Pd", "quadrupole_coupling_size_MHz": 19.7, "highest_NQR_line_MHz": 5.66}, "Al1": {"Vzz_1e21_V_per_m2": -0.19, "asymmetry": 0.03, "Vzz_axis": "along c", "isotope": "27Al", "quadrupole_coupling_size_MHz": 0.66, "highest_NQR_line_MHz": 0.198}, "Al2": {"Vzz_1e21_V_per_m2": -0.07, "asymmetry": 0.34, "Vzz_axis": "along a", "isotope": "27Al", "quadrupole_coupling_size_MHz": 0.264, "highest_NQR_line_MHz": 0.078}}}, "structure": {"cell": {"a": 5.163, "b": 5.192, "c": 10.375}, "sites": [["Nb", "2m", 0, 0.2523, 0], ["Nb", "2n", 0, 0.2449, 0.5], ["Nb", "2s", 0.5, 0, 0.1203], ["Nb", "2s", 0.5, 0, 0.3713], ["Nb", "4x", 0.2484, 0.5, 0.2495], ["Pd", "1f", 0.5, 0.5, 0], ["Al", "1h", 0.5, 0.5, 0.5], ["Al", "2q", 0, 0, 0.2516]], "relaxed_in": "r²SCAN", "starting_structure": "a calculated one from the Alexandria database"}, "ground_state": {"method": "r²SCAN", "program": "our DFT code", "energy_above_hull_meV_per_atom": 30, "magnetic_order": "none"}, "notes_on_the_results": {"notes": ["At Al2, a coarser mesh of k-points changes the gradient by 8%.", "By Löwdin's projections, Al1's p orbital along the axis of Vzz holds 0.83 electrons, and the two across it 0.81 each on average; Al2's p orbital along the axis of Vzz holds 0.82 electrons, and the two across it 0.81 each on average. These counts move charge from anions to cations, so they compare only between sites with like neighbours, and to about 0.03 electron. In our tests an imbalance of under 0.2 electron followed the gradient poorly.", "At Nb1, Nb2, Nb3, Nb4, Nb5 and Pd, a coarser mesh of k-points may change the gradient by up to a quarter, or by 0.04 × 10²¹ V/m² where it is small."]}, "run_times": {"this_property": ["Our DFT code, r²SCAN single point with electric field gradients, 2 runs (16 atoms): 8 s (320 k-points) and 24 s (648 k-points) on 16 vCPUs.", "Our DFT code, r²SCAN single point (16 atoms, 320 k-points): 25 s on 16 vCPUs (Intel Xeon).", "Together these used 15 vCPU-minutes."]}}